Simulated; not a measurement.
{"formula": "Ca2ScSbO6", "space_group": "P2_1/c", "property": "quasiparticle band gap", "method": {"name": "G₀W₀ from r²SCAN, without phonons or spin–orbit coupling, but for the values that name the coupling", "program": "dft", "known_error": "In our tests on 25 oxides such as SnO₂, CaO and LaAlO₃, G₀W₀ from r²SCAN missed 12 measured band gaps by 0.4 eV on average, either way, and lay 0.3 above 13 edges of absorption."}, "notes": ["For the gap with spin–orbit coupling, each band edge is moved as the coupling moves it in r²SCAN.", "Excitons absorb light below this gap: by some tens of meV in a covalent semiconductor, by up to several tenths of an eV in an oxide, and by 1 to 4 eV where molecular ions or separate groups, such as NO₂⁻ or VO₄³⁻, hold them.", "The DFT code gives the quasiparticle levels, and our own scripts extrapolate them in plane waves and k-points and interpolate them onto a denser mesh of k-points.", "Coordinates of k are in the reciprocal axes of the conventional cell."], "structure": {"cell": {"a": 5.49, "b": 5.643, "c": 9.582, "beta": 124.96}, "sites": [["Ca", "4e", 0.2624, 0.05, 0.7497], ["Sc", "2a", 0, 0, 0], ["Sb", "2d", 0.5, 0, 0.5], ["O", "4e", 0.1615, 0.0329, 0.2574], ["O", "4e", 0.2583, 0.6974, 0.049], ["O", "4e", 0.3582, 0.211, 0.0519]], "relaxed_in": "r²SCAN", "starting_structure": "a calculated one from the Materials Project"}, "values": {"band_gap_eV": 6.68, "gap_type": "indirect", "valence_top_at": "zone-boundary point k = (0.5, 0, 0)", "conduction_bottom_at": "Γ", "least_direct_gap_eV": 6.88, "least_direct_gap_at": "Γ", "numerical_error_eV": 0.06, "quasiparticle_weight_at_valence_top": 0.78, "quasiparticle_weight_at_conduction_bottom": 0.81, "gap_between_the_same_states_in_r²SCAN_eV": 4.6, "gap_between_the_same_states_with_bare_exchange_eV": 15.5, "band_gap_with_spin_orbit_eV": 6.69, "least_direct_gap_with_spin_orbit_eV": 6.89}, "ground_state": {"method": "r²SCAN", "program": "dft", "energy_above_hull_meV_per_atom": 0, "band_gap_eV": 4.6, "band_gap_with_spin_orbit_eV": 4.6, "magnetic_order": "none"}, "notes_on_the_results": {"notes": ["On 32 k-points, with the screening and the empty bands cut off at 100 eV, G₀W₀'s gap is an unconverged 6.54 eV. Extrapolating the mesh, from 16 and 32 points, changes that by −0.01 eV. Extrapolating the basis, by runs with harder PAW files and cutoffs of up to 260 eV on a coarser mesh, and by a remainder that is fitted to higher cutoffs in small cells, changes it by +0.15 eV. The numerical error is about ±0.06 eV, mostly from the basis.", "Spin–orbit coupling changes r²SCAN's gap by under 0.02 eV."]}, "run_times": {"this_property": ["G₀W₀@r²SCAN quasiparticle energies with their ground state, 3 runs (20 atoms): from 22 s (16 k-points, 635 bands, 100 eV screening cutoff) to 40 s (2 k-points, 2,404 bands, 260 eV screening cutoff) on 16 vCPUs, summing to 94 s.", "G₀W₀@r²SCAN quasiparticle energies with their ground state, 3 runs (20 atoms, 2 k-points): from 7 s (635 bands, 100 eV screening cutoff) to 23 s (1,259 bands, 165 eV screening cutoff) on 4 vCPUs (AMD EPYC), summing to 43 s.", "r²SCAN single point with band energies (20 atoms, 36 k-points, bands at 9 k-points): 17 s on 4 vCPUs (Intel Xeon Platinum 8259CL).", "r²SCAN+SOC single point with band energies (20 atoms, 36 k-points, with a search for the band edges over many further k-points): 24 s on 16 vCPUs (Intel Xeon).", "Together these used 35 vCPU-minutes."]}}